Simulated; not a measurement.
{"material": "amorphous Sn₇₄Si₂₆ oxide", "family": "amorphous oxide semiconductors", "design": {"base": "Sn", "second": "Si", "second_percent": 26, "third": null, "third_percent": 0, "fourth": null, "fourth_percent": 0}, "nominal_atomic_percent": {"O": 66.67, "Si": 8.67, "Sn": 24.67}, "method": "One cell of this glass, which learned potentials quenched from the melt and DFT then relaxed. One cell's values scatter about the glass's. Springs kept the hot anions from pairing. So fast a quench leaves more disorder than a real glass has, and the composition may really crystallise or unmix. VASP then calculated the cells in r²SCAN+rVV10 at one k-point, without spin. A cell counts as relaxed if no force is over 0.15 eV/Å. A learned potential proposes how the ions follow a strain or a field, and directions in which it slides are pinned. That can leave one cell's modulus a fifth too high. The moduli are Voigt's averages, an upper bound. Neighbours are counted within 1.32 times the cation's usual distance to its three nearest anions, and their means are over the cations. The mean bond length averages each kind of bond's median. The formation energy is from the elements' crystals and molecules, whose runs had their own cutoff and k-meshes, with no correction. The electrons' responses are plain r²SCAN's. ε∞ is from our DFT code, by perturbation theory on a 3×3×3 mesh, with the cells as VASP had relaxed them. The ions' part of κ is VASP's, with Born charges from a finite field at one k-point. The spectrum is VASP's, of independent electrons on a 3×3×3 mesh, with the empty bands raised by HSE06's shift. Tauc's line is fitted where α is 30,000 to 200,000 per cm, and no gap is given where it ends well below the cells' lowest transitions. The index is at 633 nm, from our DFT code's ε∞, with that spectrum's dispersion.", "check_against_measurements": {"summary": "Against measurements on dense films and bulk glasses of oxides and oxynitrides, this method's mean error, and its root-mean-square error in a change, were: density 1% low and 5% (45 cases); Young's modulus 18% low and 21% (29 cases); index 1% high and 3% (34 cases); dielectric constant κ 3% low and 37% (76 cases); Tauc gap 13% low and 23% (31 cases, and 1 with no value). Over amorphous materials of all sorts, they were 1% high and 2% for 50 bond lengths, and 1% high and 13% for 53 coordination numbers. No formation energy or thermal conductivity was compared. Those cases had ε∞ from VASP's finite field at one k-point, so the index and κ with our DFT code's ε∞ haven't been compared with measurements.", "properties": {"density": {"bar": "met", "least_change_taken_as_resolved": "12%"}, "Young's modulus": {"bar": "missed, with an error in a change of 21% (23% among films), against a bar of 11% and 64% for predicting no change", "least_change_taken_as_resolved": "26%"}, "refractive index": {"bar": "missed, with an error in a change of 4.1% among films, against a bar of 3.5% and 19% for predicting no change", "least_change_taken_as_resolved": "7%"}, "dielectric constant κ": {"bar": "missed, with an error in a change of 37% (45% among films), against a bar of 15% and 90% for predicting no change", "least_change_taken_as_resolved": "57%"}, "mean bond length": {"bar": "missed, with an error in a change of 2.7% among films, against a bar of 2% and 22% for predicting no change", "least_change_taken_as_resolved": "4%"}, "mean coordination number": {"bar": "missed, with an error in a change of 13% (15% among films), against a bar of 10% and 69% for predicting no change", "least_change_taken_as_resolved": "17%"}}}, "atoms_in_the_cell": {"O": 68, "Si": 9, "Sn": 25}, "density_g_per_cm3": 5.362, "youngs_modulus_gpa": 84.363, "mean_coordination": 5.294, "mean_bond_length_angstrom": 1.974, "formation_energy_ev_per_atom": -1.995, "static_dielectric_constant": 13.015, "refractive_index": 1.941, "tauc_gap_ev": 2.948, "bulk_modulus_gpa": 60.748, "shear_modulus_gpa": 33.252, "electronic_dielectric_constant": 3.625, "hse06_gap_between_levels_at_gamma_ev": 2.691, "failures": [], "structure_from_the_learned_potential": {"cubic_cell_side_angstrom": 11.016, "positions_angstrom": {"O": [[10.629, 3.59, 9.61], [6.258, 4.099, 0.847], [3.986, 3.203, 0.29], [9.513, 10.315, 5.902], [1.017, 2.822, 7.298], [2.056, 1.896, 9.604], [9.376, 10.181, 0.866], [5.231, 5.172, 5.579], [1.987, 9.362, 0.518], [10.141, 8.019, 8.211], [7.884, 7.273, 1.445], [0.448, 5.505, 8.024], [2.602, 9.763, 3.674], [10.456, 9.554, 3.608], [1.747, 4.154, 1.078], [0.491, 6.93, 5.195], [10.093, 5.115, 2.361], [1.847, 7.811, 8.316], [7.921, 0.008, 8.929], [0.656, 0.784, 5.309], [10.729, 7.843, 1.766], [1.331, 6.684, 11.014], [5.062, 0.895, 7.953], [5.854, 4.996, 9.442], [2.235, 7.539, 2.327], [1.938, 5.116, 3.407], [10.817, 0.778, 10.4], [8.731, 7.556, 3.899], [4.334, 3.766, 2.796], [5.934, 9.438, 8.211], [10.274, 4.003, 5.164], [3.836, 0.537, 10.99], [8.788, 5.035, 7.883], [3.59, 8.869, 7.062], [0.769, 9.297, 6.116], [4.647, 8.73, 1.538], [6.095, 2.404, 9.695], [2.659, 3.283, 4.94], [7.735, 8.377, 9.691], [0.713, 0.22, 1.56], [9.047, 2.237, 7.545], [2.554, 10.327, 8.956], [6.467, 6.524, 7.441], [4.93, 10.559, 3.246], [7.658, 10.134, 3.154], [3.896, 3.438, 7.894], [6.752, 3.253, 6.956], [0.492, 2.625, 3.284], [8.328, 7.919, 6.382], [5.705, 8.824, 5.26], [6.032, 6.836, 3.577], [8.18, 3.806, 10.149], [2.985, 1.274, 2.933], [2.783, 5.713, 6.613], [3.858, 5.832, 0.85], [2.766, 4.938, 9.684], [7.783, 3.973, 2.83], [7.924, 5.387, 5.077], [9.54, 6.069, 10.02], [3.978, 8.138, 9.763], [9.454, 1.78, 1.546], [3.822, 0.29, 5.463], [8.741, 2.066, 4.578], [3.445, 7.278, 4.715], [6.411, 10.257, 10.865], [0.099, 0.151, 7.867], [5.747, 1.655, 1.711], [6.816, 0.398, 6.12]], "Si": [[3.065, 4.61, 0.176], [0.061, 10.735, 6.343], [3.491, 0.115, 3.909], [5.178, 3.13, 1.553], [6.594, 3.873, 10.308], [6.966, 9.77, 9.428], [9.377, 4.576, 9.387], [3.087, 8.859, 8.644], [10.208, 0.523, 0.92]], "Sn": [[1.838, 0.132, 10.642], [10.039, 8.255, 5.286], [9.574, 3.173, 2.959], [10.802, 1.876, 8.683], [1.067, 9.302, 2.393], [0.777, 6.099, 1.968], [4.655, 8.397, 3.524], [0.759, 2.723, 5.321], [7.089, 1.466, 7.93], [6.724, 6.99, 5.487], [2.031, 7.659, 6.225], [8.572, 3.82, 6.169], [8.015, 5.91, 2.859], [8.918, 8.796, 2.208], [5.224, 10.801, 1.236], [3.452, 5.217, 4.73], [0.293, 6.942, 9.343], [3.205, 7.677, 0.497], [8.165, 0.186, 4.675], [5.456, 4.73, 7.525], [4.073, 1.901, 9.378], [2.363, 3.159, 2.794], [2.042, 4.402, 7.977], [8.332, 7.168, 8.293], [5.109, 10.278, 6.618]]}}, "structure_relaxed_by_dft": {"cubic_cell_side_angstrom": 11.009, "positions_angstrom": {"O": [[10.634, 3.578, 9.612], [6.262, 4.123, 0.852], [3.997, 3.207, 0.292], [9.505, 10.305, 5.887], [1.01, 2.819, 7.299], [2.065, 1.901, 9.612], [9.375, 10.171, 0.86], [5.219, 5.171, 5.579], [1.967, 9.346, 0.506], [10.134, 8.011, 8.188], [7.859, 7.249, 1.412], [0.444, 5.5, 8.035], [2.613, 9.76, 3.662], [10.45, 9.538, 3.605], [1.747, 4.139, 1.069], [0.485, 6.926, 5.163], [10.073, 5.105, 2.349], [1.844, 7.801, 8.307], [7.925, 0.024, 8.933], [0.666, 0.774, 5.304], [10.717, 7.839, 1.752], [1.331, 6.669, 0.003], [5.054, 0.897, 7.952], [5.864, 5.0, 9.436], [2.226, 7.538, 2.333], [1.927, 5.115, 3.399], [10.823, 0.77, 10.392], [8.722, 7.541, 3.873], [4.332, 3.778, 2.804], [5.942, 9.436, 8.211], [10.271, 3.997, 5.172], [3.844, 0.534, 11.007], [8.783, 5.041, 7.884], [3.591, 8.864, 7.057], [0.77, 9.278, 6.108], [4.638, 8.738, 1.548], [6.097, 2.408, 9.695], [2.655, 3.277, 4.934], [7.748, 8.372, 9.694], [0.718, 0.223, 1.567], [9.043, 2.238, 7.547], [2.555, 10.325, 8.953], [6.458, 6.523, 7.436], [4.942, 10.568, 3.262], [7.64, 10.121, 3.131], [3.896, 3.437, 7.901], [6.744, 3.258, 6.956], [0.486, 2.612, 3.282], [8.319, 7.912, 6.364], [5.704, 8.822, 5.261], [6.013, 6.829, 3.566], [8.188, 3.796, 10.14], [2.989, 1.278, 2.912], [2.756, 5.695, 6.59], [3.856, 5.831, 0.864], [2.779, 4.95, 9.674], [7.76, 3.954, 2.843], [7.914, 5.384, 5.076], [9.545, 6.066, 10.029], [3.977, 8.136, 9.761], [9.453, 1.791, 1.537], [3.814, 0.296, 5.466], [8.742, 2.053, 4.571], [3.434, 7.273, 4.707], [6.425, 10.25, 10.875], [0.096, 0.141, 7.864], [5.764, 1.67, 1.715], [6.813, 0.4, 6.116]], "Si": [[3.066, 4.612, 0.176], [0.064, 10.719, 6.337], [3.493, 0.128, 3.908], [5.188, 3.146, 1.563], [6.602, 3.878, 10.306], [6.978, 9.769, 9.431], [9.387, 4.577, 9.386], [3.083, 8.85, 8.637], [10.205, 0.526, 0.917]], "Sn": [[1.85, 0.133, 10.645], [10.026, 8.248, 5.268], [9.565, 3.173, 2.959], [10.79, 1.867, 8.677], [1.063, 9.299, 2.393], [0.767, 6.097, 1.967], [4.643, 8.406, 3.532], [0.76, 2.711, 5.32], [7.083, 1.47, 7.924], [6.709, 6.983, 5.479], [2.026, 7.644, 6.215], [8.568, 3.827, 6.176], [7.972, 5.897, 2.842], [8.902, 8.772, 2.18], [5.247, 10.806, 1.255], [3.451, 5.208, 4.71], [0.288, 6.952, 9.346], [3.208, 7.675, 0.502], [8.15, 0.179, 4.663], [5.448, 4.729, 7.525], [4.079, 1.902, 9.385], [2.354, 3.156, 2.787], [2.038, 4.396, 7.978], [8.319, 7.172, 8.279], [5.099, 10.278, 6.623]]}}, "run_times": ["r²SCAN response to a field in our DFT code, 4 runs (99 to 102 atoms): 27 to 31 s each on one H100."]}